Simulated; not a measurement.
{"formula": "Ca3Ce2ThP6", "space_group": "C2/m", "property": "spin–orbit splittings at the band edges", "method": {"name": "r²SCAN with spin–orbit coupling", "program": "dft", "known_error": "In our tests on 11 semiconductors with no atom heavier than tellurium, r²SCAN's split-off energies were typically 5% under the measured ones (in Carrier and Wei, arXiv:cond-mat/0403409), while its gaps are usually too narrow, and its spin splittings have had only one test against measurement (Sakano et al., arXiv:1205.3005)."}, "notes": ["The bands, and so the gap, were made self-consistent with spin–orbit coupling, with no atom moved.", "The crystal has an inversion, which with time reversal keeps every level twofold, so no band's spins are split.", "Coordinates of k are in the reciprocal axes of the conventional cell.", "The remaining notes are on the crystal's structure and ground state.", "r²SCAN leaves the 4f electron of trivalent Ce at the Fermi level, which can make an insulator a metal. A partly filled 4f shell has several states in r²SCAN, and a calculation can end in one that is up to 0.1 eV per atom above the lowest."], "caution": "The crystal's structure or ground state is in some doubt; see the notes after the results.", "structure": {"cell": {"a": 7.185, "b": 12.444, "c": 7.074, "beta": 109.79}, "sites": [["Ca", "2a", 0, 0, 0], ["Ca", "4g", 0, 0.3335, 0], ["Ce", "4h", 0, 0.1667, 0.5], ["Th", "2d", 0, 0.5, 0.5], ["P", "4i", 0.241, 0, 0.7358], ["P", "8j", 0.2472, 0.3312, 0.735]], "relaxed_in": "r²SCAN+rVV10", "starting_structure": "a calculated one from the Alexandria database"}, "values": {"r²SCAN_gap_without_the_coupling_eV": 0.84, "r²SCAN_gap_with_the_coupling_eV": 0.78, "valence_top_at": "Γ", "conduction_bottom_at": "near k = (0.73, 0.01, −0.4)", "valence_spin_splitting_meV": 0, "valence_spin_splitting_coefficient_α_eV_Å": 0, "conduction_spin_splitting_meV": 0, "conduction_spin_splitting_coefficient_α_eV_Å": 0}, "ground_state": {"method": "r²SCAN+rVV10", "program": "dft", "energy_above_hull_meV_per_atom": 1, "magnetic_order": "none"}, "notes_on_the_results": {"notes": ["Without the coupling, the valence edge at Γ has three levels within 111 meV. With it, the second pair of levels there lies 8.1 meV lower than the first, and the third 117 meV lower. The closest fit to one threefold level has a split-off energy of 13 meV. That doesn't count as a value, since unrelated levels can fit so small an energy by chance.", "Without the coupling, the conduction edge isn't a threefold level that lies clear of the other bands, so it gets no split-off energy.", "The remaining notes are on the crystal's structure and ground state.", "At its size, the gap in r²SCAN+rVV10 is typically 20 to 40% too narrow, by our tests, and can be under half the real one.", "Its Ce comes out tetravalent, with no moment, which is doubtful in a compound without N, O, F or Cl: in our tests Ce was trivalent in all 30 such compounds that had a gap and a measured structure, though most of their formulas ask for that. So the real crystal, if it exists, may have moments on Ce, and then a narrower gap or none, whatever the method's usual error."]}, "run_times": {"this_property": ["r²SCAN single point, 2 runs (12 atoms): 10 s (36 k-points) and 27 s (135 k-points) on 4 vCPUs (Intel Xeon).", "r²SCAN single point with band energies, 2 runs (12 atoms, 100 k-points): 8 s (bands at 28 k-points) and 34 s (bands at 151 k-points) on 16 vCPUs.", "r²SCAN+SOC single point with band energies (12 atoms, 60 k-points, with a search for the band edges over many further k-points): 30 s on 16 vCPUs (Intel Xeon).", "Together these used 22 vCPU-minutes."]}}